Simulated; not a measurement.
{"formula": "Ba2ScGeO6", "space_group": "Fm-3m", "property": "Bader charges", "method": {"name": "r²SCAN, with Bader's analysis of the density", "program": "our DFT code", "known_error": "In our tests on over 100 crystals, our DFT code's and VASP's mean charges of an element differed by 0.01 e in the median, and by about 0.3 e at most, in perchlorates, where our DFT code's match a calculation with all the electrons."}, "notes": ["A Bader charge is not an oxidation state: in a salt it's usually smaller, and in an alloy it also counts how the atoms share the space.", "Our own script averages the atoms' charges, and gives any maximum of the density on a bond between two like atoms of a non-metal or metalloid to those atoms.", "Electrons between the atoms, as in an electride, count as an atom's unless the density has a maximum there.", "The remaining notes are on the crystal's structure and ground state.", "r²SCAN can give a metal moments that are too large, or that the real one lacks, and can choose the wrong order."], "caution": "The crystal's structure or ground state is in some doubt; see the notes after the results.", "values": {"mean_charges_e": {"Ba": 1.57, "Sc": 2.08, "Ge": 2.52, "O": -1.29}, "mean_basin_volumes_Å3": {"Ba": 20.8, "Sc": 8.3, "Ge": 6.2, "O": 12.6}}, "structure": {"cell": {"a": 8.074}, "sites": [["Ba", "8c", 0.25, 0.25, 0.25], ["Sc", "4a", 0, 0, 0], ["Ge", "4b", 0.5, 0.5, 0.5], ["O", "24e", 0.2624, 0, 0]], "relaxed_in": "r²SCAN", "starting_structure": "a calculated one from the Alexandria database"}, "ground_state": {"method": "r²SCAN", "program": "our DFT code", "energy_above_hull_meV_per_atom": 87, "magnetic_order": "ferromagnetic"}, "notes_on_the_results": {"notes": ["The remaining notes are on the crystal's structure and ground state.", "The crystal's carriers and moments are those of holes in its anions' p bands. A functional without exact exchange spreads such holes too far, and so can a hybrid on the same symmetric structure. A real crystal would probably trap them, on single anions or in bonds between two, and not be a magnetic metal."]}, "run_times": {"this_property": ["Our DFT code, r²SCAN single point with Bader charges (10 atoms, 9×9×9 k-mesh, spin-polarised): 43 s on 4 vCPUs (Intel Xeon)."]}}